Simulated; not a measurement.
{"formula": "Mg2InPN4", "space_group": "Pmn2_1", "property": "self-trapping of a carrier as a small polaron", "of": {"carrier": "electron"}, "method": {"name": "r²SCAN supercell at one k-point, searched from several distortions in PBEsol, with the carrier's self-interaction avoided by taking its energy from an orbital of the distorted, neutral cell and its forces from a run with a twentieth of it, and corrected for the cell's size", "program": "VASP 6.6.1, with our DFT code for the permittivities, and pydefect 0.10.1 for the correction", "known_error": "In 34 cases in oxides and halides, of which only three were free holes, it agreed with measurement on whether a carrier traps itself."}, "notes": ["A starting distortion around a single atom was calculated for In, and for no other element.", "Only a few of the crystal's bonds and sites were distorted, so a trap elsewhere isn't ruled out.", "The remaining notes are on the crystal's structure and ground state.", "The gap in r²SCAN is typically 20 to 30% too narrow, by our tests."], "values": {"trapping_energy_eV": 0.0}, "structure": {"cell": {"a": 6.433, "b": 5.662, "c": 5.23}, "sites": [["Mg", "4b", 0.2472, 0.169, 0], ["In", "2a", 0, 0.3522, 0.4981], ["P", "2a", 0, 0.676, 0.9925], ["N", "2a", 0, 0.3938, 0.0828], ["N", "2a", 0, 0.6898, 0.6775], ["N", "4b", 0.2078, 0.8188, 0.1046]], "relaxed_in": "r²SCAN", "starting_structure": "a calculated one from the Alexandria database"}, "ground_state": {"method": "r²SCAN", "program": "our DFT code", "energy_above_hull_meV_per_atom": 8, "magnetic_order": "none"}, "notes_on_the_results": {"notes": ["The supercell has 64 atoms, and its images lie 10.0 Å apart. In that cell, at one mean-value k-point, away from Γ, VASP relaxed one starting distortion with PBEsol, in which it never bound the electron, and then that one with r²SCAN. In r²SCAN, at that k-point, the undistorted cell's lowest empty orbital is 55% on N and 38% on In, counting only what lies within spheres about the atoms, which would miss much of it if it is s-like.", "No self-trapped electron was found. Held on and around one In (one with 4 N neighbours), it costs 0.69 eV more than a free electron at the conduction-band bottom, and is on the verge of spreading out. So the trapping energy is given as 0. A large polaron, wider than the cell, isn't ruled out."]}, "run_times": {"this_property": ["Our DFT code, r²SCAN single point (16 atoms, 48 k-points): 7 s on 4 vCPUs (Intel Xeon 6975P-C).", "Our DFT code, r²SCAN DFPT Γ-point phonons, permittivity and Born charges with their ground state (16 atoms, 96 k-points, further k-points of its own for the field's response): 52 s on 16 vCPUs (AMD EPYC).", "pydefect, finite-size charge corrections: 2 s on 4 vCPUs (AMD EPYC)."]}}